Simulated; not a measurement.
{"formula": "Cs2Ga3(As3O10)(AsO4)2", "space_group": "C2/c", "property": "spin–orbit splittings at the band edges", "method": {"name": "r²SCAN with spin–orbit coupling", "program": "dft", "known_error": "In our tests on 11 semiconductors with no atom heavier than tellurium, r²SCAN's split-off energies were typically 5% under the measured ones (in Carrier and Wei, arXiv:cond-mat/0403409), while its gaps are usually too narrow, and its spin splittings have had only one test against measurement (Sakano et al., arXiv:1205.3005)."}, "notes": ["The bands, and so the gap, were made self-consistent with spin–orbit coupling, with no atom moved.", "The crystal has an inversion, which with time reversal keeps every level twofold, so no band's spins are split.", "Coordinates of k are in the reciprocal axes of the conventional cell.", "The remaining notes are on the crystal's structure and ground state.", "The gap in r²SCAN is typically 20 to 30% too narrow, by our tests."], "structure": {"cell": {"a": 27.188, "b": 5.093, "c": 12.516, "beta": 94.19}, "sites": [["Cs", "8f", 0.1284, 0.0499, 0.3455], ["Ga", "4a", 0, 0, 0], ["Ga", "8f", 0.1987, 0.4323, 0.6143], ["As", "4e", 0, 0.7515, 0.25], ["As", "8f", 0.0693, 0.4978, 0.0847], ["As", "8f", 0.2291, 0.431, 0.8731], ["O", "8f", 0.0218, 0.0788, 0.8552], ["O", "8f", 0.0396, 0.3146, 0.4915], ["O", "8f", 0.0469, 0.4535, 0.715], ["O", "8f", 0.0613, 0.1774, 0.0627], ["O", "8f", 0.1271, 0.408, 0.6095], ["O", "8f", 0.1892, 0.4818, 0.4643], ["O", "8f", 0.1937, 0.4904, 0.2613], ["O", "8f", 0.2148, 0.0739, 0.6186], ["O", "8f", 0.2382, 0.1044, 0.8826]], "relaxed_in": "r²SCAN", "starting_structure": "a calculated one from the Materials Project"}, "values": {"r²SCAN_gap_without_the_coupling_eV": 3.52, "r²SCAN_gap_with_the_coupling_eV": 3.52, "valence_top_at": "near k = (0.19, 0.47, 0)", "conduction_bottom_at": "Γ", "valence_spin_splitting_meV": 0, "valence_spin_splitting_coefficient_α_eV_Å": 0, "conduction_spin_splitting_meV": 0, "conduction_spin_splitting_coefficient_α_eV_Å": 0}, "ground_state": {"method": "r²SCAN", "program": "dft", "energy_above_hull_meV_per_atom": 0, "magnetic_order": "none"}, "notes_on_the_results": {"notes": ["Without the coupling, neither edge is a threefold level that lies clear of the other bands, so no split-off energy is given."]}, "run_times": {"this_property": ["r²SCAN+SOC single point with band energies (56 atoms, 15 k-points, with a search for the band edges over many further k-points): 89 s on 16 vCPUs (Intel Xeon)."]}}